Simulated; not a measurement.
{"property": "capture of carriers at a defect's level", "host": "silicon", "formula": "Si", "space_group": "Fd-3m", "defect": "Fe on a site of Si", "symbol": "Fe_Si", "level": "(+1/0)", "series": ["Capture at the levels of Fe_Si in silicon", "Capture at the (+1/0) level of Fe_Si in silicon, alone and with a neighbouring defect", "Capture at the (+1/0) level of defects on a site of Si in silicon", "Capture at the (+1/0) level of Fe on a group-IV site, in several hosts"], "method": "Every value is calculated by DFT, and not measured, in our plane-wave PAW DFT code. Each is under its method's name: the screened hybrid HSE06; DD-r²SCAN, which is r²SCAN with a share of 1/ε∞ = 0.089 of unscreened exact exchange; the middle-range hybrid HISS; or plain r²SCAN, whose gap is too narrow. The cell has 216 sites, on r²SCAN's lattice, with a shifted 2×2×2 k-mesh and smooth cutoffs centred on 390 eV (HSE06 and HISS) and 510 eV (DD-r²SCAN and r²SCAN). Each charge's start came from a search of many sites, shapes and spins in r²SCAN and HSE06. HSE06 relaxed those starts. To find two states that a downhill path joins, one charge's structure is then given the other charge and relaxed. Each method relaxed both states at those spins, and followed each along the line through the minima, with closed shells kept unpolarised. Lower electronic states were searched for at both minima's structures, and not at the other points. The points take a looser SCF tolerance than the default, which moved a test's energy by under 0.2 meV. Where the carrier leaves its orbital on the defect, the difference of the two curves is extended as a straight line. Levels have Kumagai and Oba's correction (Phys. Rev. B 89, 195205), and count from that method's own band edges. Cross-sections follow Alkauskas, Yan and Van de Walle (Phys. Rev. B 90, 075202), on each method's anharmonic curves. All take HSE06's electron–phonon coupling with the bands within 26 meV of the edge, uncorrected for the cell's charge, and a point charge's Sommerfeld factor at HSE06's harmonic mean mass. That analysis is by our own code. There is no spin–orbit coupling, dispersion term, vibrational entropy or narrowing of the gap by vibrations.", "lab_check": {"result": "This kind missed most of the marks that were set before it was compared with measurements. Only its levels passed. The figures are HSE06's, mostly for Si, Ge and GaN, and no gate oxide or silicon nitride was checked.", "levels": "Passed in HSE06 and DD-r²SCAN, and missed in the other two. 55 of 57 were found, and missed by 0.13 eV on average (10% of the gap), and by up to 0.67. DD-r²SCAN's missed by 0.13, HISS's by 0.18 and r²SCAN's by 0.28. Differences within a host missed by 0.14 eV, which is 90% of their mean size, though those over 0.2 eV had the right sign in 93% of pairs. The only three in oxides (Ga₂O₃ and ZnO) were all about 0.4 eV too shallow (34 to 71% of their depth). HSE06's gaps of GaN and AlN are 8% too narrow, and the other hybrids' 5 to 16% too wide. Oxides' gaps may be further off.", "relaxation_energies": "Missed. 20 were too large by 0.17 eV on average (53% of the measured mean), as an offset and not a factor, and the other hybrids' were larger still. In GaN about 0.07 eV of that comes from how the measured ones are defined. Changes within a host were good to 28%, and those over 0.1 eV had the right sign in 96% of pairs. Ten phonon energies were 37% too low, largely as they leave out the ions beyond the cell.", "light": "Missed. All 16 energies were too low, by 0.45 eV on average (17%; DD-r²SCAN's missed by 12% and HISS's by 11%) and by up to 1.3 in ZnO, though changes over 0.2 eV within a host all had the right sign. Ten widths in GaN were within 11% on average, but their order was unreliable.", "cross_sections": "Missed badly. 30 of 44 got a value. The 16 that release under three times their relaxation energy were off by a median factor of 10, and by up to 10⁵. The other 14 were off by a median factor of about 6,000, and by up to 10¹⁰ or more, nearly all too low, as were all 7 at attractive centres.", "barriers": "Missed. The cross-sections' own had a value for only 11, which missed by 0.02 eV on average, or as much as their size. Of the 16 classical barriers on the curves, 8 were under 0.1 eV, and the rest were 0.12 to 2.3 eV. So a high barrier or a small cross-section here doesn't show that the real capture is slow."}, "known_error": "A random sample, of 69 levels of 25 defects, was repeated in HSE06 in a cell about twice as large, at one k-point. In gaps over 2 eV the levels moved by 0.3% of the gap on average, the relaxation energies by 1.5% of their mean and the barriers by 5% of theirs. In narrower gaps those were 1.3%, 7% and 27%, the last mostly in a few cases. Cross-sections typically moved under twofold, but at worst by over 10⁵ (in Ge). By the later, fuller set of those repeats, about one in nine distances between the minima, and one in seven Huang–Rhys factors, moved by 10% or more. Searching 26 crossings in all coordinates changed their barriers by about 20% of their mean, and lowered 5 by over 0.1 eV. In a small cell, VASP's HSE06 repeated 172 sums of the two relaxation energies to 0.3% of their mean in the wider gaps, and to 0.5% in the narrower. In one more it ended in another electronic state, and was 55% higher. A barrier that rests on an extended curve is rough. Searching 47 defects again, with three times the random moves, found a state that was over 0.1 eV lower at 5 of their 154 stable charges (3%), all in oxides.", "definitions": "Q is the mass-weighted distance along the straight line from the higher charge's minimum (x = 0) to the lower's (x = 1). A charge's relaxation energy is its energy at the other's structure above its own minimum. Its phonon energy is from the cell's curvature along Q about that minimum, and its Huang–Rhys factor counts the phonons in its relaxation. A barrier on the curves is the least classical energy at which the two states meet, with the carrier at its band's edge. Tunnelling or a crossing off the line can make a real activation energy far lower, and a repulsive centre's field adds to it. Marcus's is (released − λ)²/4λ, for the mean relaxation energy λ, where the two are within twofold. A capture is inverted if it releases more than the final charge's relaxation energy. Light's energies are vertical ones, between the level and that band's edge. They're given where they lie in the gap and both charges keep the carrier on the defect, and don't show that it glows. A width is at half height, for a Gaussian. It takes one vibration along the line for all those in the cell, and so is narrower than they would give wherever soft and stiff ones both take part. A cross-section is for direct capture by many phonons alone, into one final structure, and is the coefficient over √(3kT/m), with the density-of-states mass. It leaves out capture through excited or hydrogen-like states, other vibrations, Auger capture and light, so a real one can be far larger. The carrier is taken to be in its band, though many oxides trap holes by themselves. A host's atom between the sites, with an empty site beside it, has sometimes just swung aside by about 1 Å, with its bonds whole. A small v is a vacancy.", "notes_with_values_in_HSE06_unless_they_name_another_method": ["Some of these results are doubtful; see the notes after them."], "band_gap_eV": {"HSE06": 1.14, "DD-r²SCAN": 1.15, "HISS": 1.42, "r²SCAN": 0.77}, "level_above_valence_band_eV": {"HSE06": 0.1, "DD-r²SCAN": 0.13, "HISS": 0.16, "r²SCAN": 0.06}, "distance_between_the_minima_u½Å": {"HSE06": 1.34, "DD-r²SCAN": 1.28, "HISS": 1.19, "r²SCAN": 1.04}, "longest_move_of_an_atom_Å": {"HSE06": 0.08, "DD-r²SCAN": 0.07, "HISS": 0.09, "r²SCAN": 0.06}, "states": [{"charge": 1, "net_spin_μB": 3, "structure_in_HSE06": "One Fe lies on a 4-fold site of Si, with 4 Si at 2.41 to 2.42 Å.", "relaxation_energy_eV": {"HSE06": 0.07, "DD-r²SCAN": 0.06, "HISS": 0.08, "r²SCAN": 0.03}, "phonon_energy_meV": {"HSE06": 19, "DD-r²SCAN": 19, "HISS": 22, "r²SCAN": 16}, "Huang_Rhys_factor": {"HSE06": 3.5, "DD-r²SCAN": 3.3, "HISS": 3.6, "r²SCAN": 2.0}}, {"charge": 0, "net_spin_μB": 4, "structure_in_HSE06": "One Fe lies on a 4-fold site of Si, with 4 Si at 2.39 to 2.41 Å.", "relaxation_energy_eV": {"HSE06": 0.08, "DD-r²SCAN": 0.08, "HISS": 0.09, "r²SCAN": 0.04}, "phonon_energy_meV": {"HSE06": 19, "DD-r²SCAN": 20, "HISS": 23, "r²SCAN": 19}, "Huang_Rhys_factor": {"HSE06": 4.0, "DD-r²SCAN": 3.9, "HISS": 3.9, "r²SCAN": 2.1}}], "electron_capture": {"reaction": "Fe_Si(+1) + e⁻ → Fe_Si(0)", "centre": "attractive", "energy_released_eV": {"HSE06": 1.04, "DD-r²SCAN": 1.02, "HISS": 1.26, "r²SCAN": 0.71}, "barrier_rests_on_an_extended_curve_in": "HSE06, DD-r²SCAN, HISS and r²SCAN", "barrier_on_the_curves_eV": {"HSE06": "over 2.5", "DD-r²SCAN": "over 2.5", "HISS": "over 2.5", "r²SCAN": "over 2.5"}, "Marcus's_barrier_eV": {"HSE06": "over 2.5", "DD-r²SCAN": "over 2.5", "HISS": "over 2.5", "r²SCAN": "over 2.5"}, "emitted_light_eV": {"HSE06": 0.96, "DD-r²SCAN": 0.94, "HISS": 1.17, "r²SCAN": 0.67}, "its_width_at_0_K_eV": {"DD-r²SCAN": 0.09, "HISS": 0.11}, "absorbed_light_that_frees_the_carrier_eV": {"HSE06": 1.11, "DD-r²SCAN": 1.08, "HISS": 1.34, "r²SCAN": 0.74}, "doubts_on_the_cross_section": "In HSE06 the capture releases over three times its relaxation energy, where one vibration gives far too little, and other routes usually take over. An attractive centre often captures much faster through its hydrogen-like states.", "direct_multiphonon_cross_section_at_300_K_cm²": {"HSE06": "under 1e-24", "DD-r²SCAN": "under 1e-24", "HISS": "under 1e-24", "r²SCAN": "under 1e-24"}, "in_HSE06": {"coupling_eV_per_u½Å": 0.0045, "coupling_taken_at": "Fe_Si(0)", "Sommerfeld_factor_at_300_K": 7.4}}, "hole_capture": {"reaction": "Fe_Si(0) + h⁺ → Fe_Si(+1)", "centre": "neutral", "energy_released_eV": {"HSE06": 0.1, "DD-r²SCAN": 0.13, "HISS": 0.16, "r²SCAN": 0.06}, "barrier_rests_on_an_extended_curve_in": "HSE06, DD-r²SCAN and HISS", "barrier_on_the_curves_eV": {"HSE06": 0.01, "DD-r²SCAN": 0.03, "HISS": 0.02, "r²SCAN": 0.01}, "Marcus's_barrier_eV": {"HSE06": 0.0, "DD-r²SCAN": 0.01, "HISS": 0.02, "r²SCAN": 0.0}, "emitted_light_eV": {"DD-r²SCAN": 0.06, "HISS": 0.08}, "absorbed_light_that_frees_the_carrier_eV": {"HSE06": 0.18, "DD-r²SCAN": 0.2, "HISS": 0.25, "r²SCAN": 0.1}, "doubts_on_the_cross_section": "The coupling was taken at a minimum beyond the stretch over which the curves follow one orbital, so it may be another orbital's. The coupling is that of one of several orbitals of nearly the same energy, so the carrier's own may differ.", "direct_multiphonon_cross_section_at_300_K_cm²": {"HSE06": 4.1e-14, "DD-r²SCAN": 2.9e-14, "HISS": 1.9e-14, "r²SCAN": 4.1e-14}, "its_range_among_the_hybrids_in_decades": 0.3, "in_HSE06": {"coupling_eV_per_u½Å": 0.029, "coupling_taken_at": "Fe_Si(+1)", "Sommerfeld_factor_at_300_K": 1.0, "coefficient_at_300_K_cm³_per_s": 6.4e-07, "cross_section_cm²": {"150 K": 6.1e-14, "450 K": 3.1e-14}, "its_activation_energy_near_300_K_eV": -0.02}}, "agreement_between_methods": {"the_level_lies": {"in the gap's lower half": "HSE06, DD-r²SCAN, HISS and r²SCAN"}, "the_lower_barrier_on_the_curves_is": {"the hole's": "HSE06, DD-r²SCAN, HISS and r²SCAN"}, "the_electron's_capture_is": {"inverted": "HSE06, DD-r²SCAN, HISS and r²SCAN"}, "the_hole's_capture_is": {"inverted": "HSE06, DD-r²SCAN, HISS and r²SCAN"}, "range_of_λ_among_the_hybrids_as_percent_of_its_mean": 20}, "atoms_in_HSE06": {"orbital_that_takes_the_carrier": "By Löwdin's projections at x = 0.5 and one k-point, which can make like atoms differ, it has 17% on Si1 (mostly p), 10% on Si4 (mostly p), 8% on Si2 (mostly p) and 6% on Fe1 (mostly p), and 15% on the half of the atoms that is furthest from the defect.", "bonds_and_near_distances_that_change_most_Å_from_+1_to_0": ["Si5–Si1 2.380 → 2.352", "Si6–Si4 2.379 → 2.352", "Si8–Si6 2.381 → 2.357", "Si5–Si7 2.381 → 2.357", "Si4–Fe1 2.416 → 2.392", "Si1–Fe1 2.414 → 2.393"], "columns": "atom | place at x = 0, in Å from the defect's middle | move to x = 1, in Å | moments at x = 0 and 1, in μB", "nearest_atoms": ["Fe1 | 0.00 0.00 0.00 | 0.00 0.00 0.03 | 3.28 3.47", "Si1 | -1.36 -1.36 1.46 | -0.06 0.02 -0.05 | -0.01 0.09", "Si2 | 1.36 -1.36 -1.46 | 0.03 0.04 0.03 | -0.01 0.02", "Si3 | -1.36 1.36 -1.46 | -0.03 -0.04 0.03 | -0.01 0.02", "Si4 | 1.36 1.36 1.46 | 0.06 -0.02 -0.05 | -0.01 0.09", "Si5 | -2.69 -2.69 -0.01 | -0.04 -0.02 0.02 | -0.01 0.02", "Si6 | 2.69 2.69 -0.01 | 0.04 0.02 0.02 | -0.01 0.02", "Si7 | -4.07 -4.07 1.36 | -0.03 -0.02 0.00 | -0.01 0.01", "Si8 | 4.07 4.07 1.36 | 0.03 0.02 0.00 | -0.01 0.01"]}, "curves_in_HSE06": {"columns": "x | Q in u½Å | the cell's energy in eV above its own minimum, of Fe_Si(+1) | of Fe_Si(0). Brackets mark a point that the curve leaves out, as one charge's electrons are changing their state there or before it, and a dash one that wasn't obtained.", "points": ["-5.42 | -7.26 | 2.598 | –", "-4.01 | -5.37 | 1.404 | –", "-2.68 | -3.59 | 0.612 | –", "-1.37 | -1.84 | 0.155 | (0.242)", "0.00 | 0.00 | 0.000 | (0.078)", "0.25 | 0.33 | 0.005 | 0.046", "0.50 | 0.67 | 0.018 | 0.020", "0.75 | 1.00 | 0.040 | 0.005", "1.00 | 1.34 | 0.067 | 0.000", "2.31 | 3.10 | (0.206) | 0.137", "3.76 | 5.04 | – | 0.592", "5.28 | 7.07 | – | 1.397", "6.86 | 9.19 | – | 2.602"]}, "host_crystal": {"primitive_cell_Å": ["0.0000 2.7221 -2.7221", "-2.7221 -2.7221 0.0000", "0.0000 2.7221 2.7221"], "supercell_matrix": [[-3, -6, -3], [-3, 0, 3], [-3, 0, -3]], "nearest_image_Å": 16.3, "means_over_directions_in_HSE06": {"optical_permittivity": 11.22, "static_permittivity": 11.2}, "masses_of_one_band_and_valley_in_HSE06": {"electron": {"density_of_states": 0.32, "harmonic_mean": 0.26}, "hole": {"density_of_states": 0.57, "harmonic_mean": 0.22}}}, "notes_on_the_results": {"notes_with_values_in_HSE06_unless_they_name_another_method": ["At its own structure Fe_Si(+1) has a lower electronic state than the one whose values are given: by 0.17 eV in HISS (net spin 1 μB).", "At the other charge's structure Fe_Si(+1) has a lower electronic state than the one whose values are given: by 0.19 eV in HISS (net spin 1 μB).", "In the search for starts Fe_Si(0) had another spin within 0.1 eV, so its spin is undecided.", "In HSE06 and r²SCAN the carrier changes its orbital on the defect between the minima. The curves keep to one orbital, so barriers beyond that change are less sure."]}, "run_times": ["HSE06 relaxation and search for lower electronic states in our DFT code, 3 runs (216 atoms): 60 to 126 s each on one H200.", "HSE06 in our DFT code: both charges' relaxations, the points of both curves, and the searches for lower electronic states (216 atoms): 725 s on one H200.", "HSE06 relaxation of the perfect supercell, and band edges in the primitive cell, in our DFT code (216 atoms): 16 s on one H200.", "HSE06 electron–phonon couplings with the band edges in our DFT code (216 atoms): 489 s on one H200.", "DD-r²SCAN in our DFT code: both charges' relaxations, the points of both curves, and the searches for lower electronic states (216 atoms): 1,037 s on one H200.", "DD-r²SCAN relaxation of the perfect supercell, and band edges in the primitive cell, in our DFT code (216 atoms): 21 s on one H200.", "HISS in our DFT code: both charges' relaxations, the points of both curves, and the searches for lower electronic states (216 atoms): 1,203 s on one H200.", "HISS relaxation of the perfect supercell, and band edges in the primitive cell, in our DFT code (216 atoms): 29 s on one H200.", "r²SCAN in our DFT code: both charges' relaxations, the points of both curves, and the searches for lower electronic states (216 atoms): 4,929 s on 32 vCPUs (AMD EPYC).", "r²SCAN relaxation of the perfect supercell, and band edges in the primitive cell, in our DFT code (216 atoms): 48 s on 32 vCPUs (AMD EPYC)."]}